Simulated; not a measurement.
{"title": "HCl breaking the Ge–Ge dimer bond of (*Ge)₂(*GeH)GeF, on Ge(100)-(2×1), with one H on each dimer atom", "sort": "cleavage of a dimer bond", "process": "chemical etching, by neutral molecules or atoms in a vacuum, with no ions, light or solvent", "equation": "(*Ge)₂(*GeH)GeF + HCl(g) → (*Ge)₂GeClF + *GeH₂", "notation": "A star marks an atom that is bound to the rest of the solid, a dot a dangling bond, and (g) one molecule or atom in the gas.", "surface": "Ge(100)-(2×1), with one H on each dimer atom. On the reacting Ge atom, F took the place of H.", "molecules": ["HCl, hydrogen chloride"], "series": [{"series": "A molecule breaks one of a surface atom's bonds (the proton's relay: none; the surface: Ge(100)-(2×1), with one H on each dimer atom; the site: 1; the bond: to *GeH (a dimer bond); the atom's end groups: F; the atom's bonds to the solid: 3)", "what_changes": "the etchant", "here": "HCl"}, {"series": "A molecule breaks one of a surface atom's bonds (the etchant: HCl; the proton's relay: none; the surface: Ge(100)-(2×1), with one H on each dimer atom; the site: 1; the atom's end groups: F; the atom's bonds to the solid: 3; the kind of bond: one to the solid)", "what_changes": "the bond", "here": "to *GeH (a dimer bond)"}, {"series": "A molecule breaks one of a surface atom's bonds (the etchant: HCl; the proton's relay: none; the surface: Ge(100)-(2×1), with one H on each dimer atom; the site: 1; the bond: to *GeH (a dimer bond); the atom's bonds to the solid: 3)", "what_changes": "the atom's end groups", "here": "F"}, {"series": "A molecule breaks one of a surface atom's bonds (the etchant: HCl; the proton's relay: none; the atom's end groups: F; the atom's bonds to the solid: 3; the kind of bond: one to the solid)", "what_changes": "the surface and its site, and where an atom has unlike bonds the one that breaks", "here": "Ge(100)-(2×1), with one H on each dimer atom; site 1; (*Ge)₂(*GeH)GeF; bond to *GeH (a dimer bond)"}, {"series": "A molecule breaks one of a surface atom's bonds (the etchant: HCl; the proton's relay: none; the surface: Ge(100)-(2×1), with one H on each dimer atom; the site: 1; the atom's end groups at first: F; the kind of bond: one to the solid; the earlier steps' gas: HF)", "what_changes": "the number of earlier steps on that atom, and where an atom has unlike bonds the one that breaks", "here": "0, (*Ge)₂(*GeH)GeF, bond to *GeH (a dimer bond)"}], "method": {"slab": "The slab was cut from the bulk crystal, with 7 atomic layers and an H-capped back. The lowest 2 layers and their H are held. For this record DFT relaxed all but the 32 held atoms of the slab's 80 (Ge₅₆H₂₃F), in a periodic cell of 11.31 by 11.31 Å at 90° (1.28 nm²) that is 25 Å high. The cell's sides and the held atoms' places were set beforehand, with our DFT code, another plane-wave PAW code.", "dft": "Plane-wave PAW DFT in VASP 6.6.1, with a cutoff of 500 eV, a 2×2 mesh of k-points shifted from Γ by 0.5 and 0.5 of a step, Gaussian smearing of 0.01 eV and a dipole correction. Each gas is one molecule in a box, at the same cutoff. The PAW datasets are VASP's Cl_h, F_GW_new, Ge_GW, Ge_d and H_GW, whose projectors are applied in real space on slabs. Of an element's two, the one with the d shell as valence is for its atoms in the bonds that the search named, those that leave, those bound to N, O or F before the step, and a gas's. Structures were converged on r²SCAN+rVV10's own forces, to 0.03 eV/Å unless a doubt says otherwise, by our optimiser, in which a learned potential only chooses the next point. Each energy is then a single point from a fresh start, with its total moment held at a whole number. Where a closed shell on a slab had orbitals that polarise easily, or a narrow gap, a start with opposed moments was tried too, and a triplet if that won, if the gap was narrow or, in r²SCAN+rVV10, if one atom had filled and empty levels close together. A molecule with a small gap was tried at other total moments. Other methods began from r²SCAN+rVV10's moments, and on a slab kept an open shell's total. The lowest state is given, and that search can miss a lower one. The values in HSE06-D3(BJ), rev-vdW-DF2 and RPBE are such single points on r²SCAN+rVV10's structures, and not those methods' own minima or saddles. RPBE has no dispersion term, so can put a state that dispersion binds, as it does a large adsorbed molecule, far too high. Short launches in RPBE start each run, seed its spins, and print the charges of r²SCAN+rVV10's orbitals, which they then hold still. Their energies and forces, of which VASP can warn, aren't used. HSE06's exact exchange is on VASP's coarser grid (PRECFOCK = Fast), which by an estimate puts about 1% of such cases off by 0.02 to 0.05 eV, or over 10% of a small value.", "search": "Paths were searched with the potential PET-MAD (PET-MAD-S 1.6, learned from r²SCAN without spin), with D3(BJ) added. From 1 choice of reacting atoms it relaxed 97 poses with the bonds half made, tried to climb from 3 of them to saddles, and drove the bonds from 10 other starts, and found 13 paths, repeats included. 4 of the lowest paths were then tried in DFT. The record gives one that runs downhill from the gas if there is one, and otherwise the lowest, preferring those without side reactions. Each saddle has a negative curvature in DFT, and was followed down on both sides. A lower path, or another reaction altogether, may exist. Any barrier between the gas and the path's start wasn't searched for in DFT. Beside those counts, a second search from 23 new starts, with another learned potential, offered DFT two further paths. The path that is given came from it. The lowest product was also sought by a second search, from new starts. DFT also relaxed an adsorbed form that an earlier search had met on this surface, for this step or another. That gave the adsorbed complex.", "clusters": "A value “on a cluster” is the slab's in HSE06-D3(BJ), plus the named method's less HSE06-D3(BJ)'s on H14ClFGe9, which is cut from each structure around the reacting atoms, with H on its 12 cut bonds. A gas is its own cluster. Those runs are PySCF's, all-electron and scalar-relativistic (X2C), with density fitting and no counterpoise correction. The functionals are in x2c-TZVPPall with added diffuse functions, and the VV10 and rVV10 terms are evaluated on densities that were converged without them. Whatever the cluster leaves out, such as most of a molecule's binding by dispersion, stays the hybrid's. As a test of the cut, the change from r²SCAN+rVV10 to HSE06-D3(BJ) in the barrier differs by 0.05 eV between cluster and slab, or 4% of that value. In six steps of deposition, ωB97M-V's values on a cluster lay a mean 0.07 eV (6%) from its values on the whole slab in our DFT code, mostly binding more, and 0.19 eV (25%) for one adsorption.", "zero_point_terms": "They are harmonic, from the vibrations of 10 atoms at and around the reacting bonds, with all the others held. DFT's are from central differences of 0.03 Å, which soften the turning of an X–H, so that a free H₂'s or HF's reads up to about 200i cm⁻¹. "}, "known_errors": ["Where 17 saddles from the same search were set against experiments, mostly for small molecules on silicon and metals, r²SCAN+rVV10's energy from the gas was off by 0.38 eV on average (70% of their mean size), and too low in 16. Against seven measured activation energies of eliminations from silanes, halodisilanes and germanes in the gas, r²SCAN+rVV10 with zero-point terms was off by 0.18 eV on average (8%), and missed our mark on the changes between like reactions (0.28 eV off, or about 100% of their mean size). On those molecules ωB97M-V (7%) and CCSD(T) (5%) met our marks. The highest step of one atom's removal didn't predict the measured activation energies of eight whole etches of Si and SiO₂, and missed our mark. Three of those, all by halogens or their atoms, had a stage for which no path to a stable product was found, and the other five were off by 0.8 eV on average (about 80%). These checks, and any counts of repeated searches, are from calculations in our DFT code, another code. The quickest 26 of 28 steps that were searched afresh in both codes had the same sort of outcome, though in one a search found only a part of the path. Their r²SCAN+rVV10 barriers and other energies differed by a mean 0.018 eV (under 2%), and by at most 0.05 eV but for two reaction energies (0.13 and 0.28 eV), whose searches probably found different products. The other 2 weren't compared.", "In a random 44 steps with a whole barrier, a harder search from another seed moved that by a mean 0.04 eV (3%), and lowered no highest saddle by over 0.05 eV, but in two it found only a barrier 0.3 or 0.5 eV (5 or 48%) higher. Of eight with a partial or stray path, it lowered one by 1.05 eV (75% of those barriers' mean). Of 11 with no barrier, it gave a saddle in one. ", "Energies are electronic ones, extrapolated to no smearing, with no zero-point, thermal or entropy terms and no spin–orbit coupling. They hold for this slab and coverage, and the slab's size wasn't varied for this case."], "reacting_bonds": {"mechanism_searched": "The reacting Ge atom gains Cl, and the Ge atom from which it parts gains H.", "site_and_mechanism": "directly", "bonds_to_form": ["Ge49–Cl81", "Ge52–H82"], "bonds_to_break": ["Cl81–H82", "Ge49–Ge52"]}, "outcome": "One saddle was found on the path.", "values": [{"quantity": "barrier", "definition": "The energy of the saddle less that of the adsorbed complex. The path itself starts 0.06 eV above the latter, and no barrier between those two was calculated.", "eV": {"r²SCAN+rVV10": 1.47, "HSE06-D3(BJ)": 1.59, "rev-vdW-DF2": 1.3, "RPBE": 1.33, "ωB97M-V on a cluster": 1.76}, "agreement": "The slab's 3 methods with dispersion span 0.29 eV, or 20% of r²SCAN+rVV10's value.", "zero_point_term_to_add_eV": {"r²SCAN+rVV10": -0.09}}, {"quantity": "saddle's energy from the gas", "definition": "The energy of the saddle less that of the reactants apart. It's negative where the saddle lies below the gas's level.", "eV": {"r²SCAN+rVV10": 1.05, "HSE06-D3(BJ)": 1.16, "rev-vdW-DF2": 0.91, "RPBE": 1.36, "ωB97M-V on a cluster": 1.35}, "agreement": "The slab's 3 methods with dispersion agree on the sign, and span 0.25 eV, or 24% of r²SCAN+rVV10's value. RPBE, without dispersion, has the same sign as r²SCAN+rVV10.", "zero_point_term_to_add_eV": {"r²SCAN+rVV10": -0.04}}, {"quantity": "reverse barrier", "definition": "The energy of the saddle less that of the path's end.", "eV": {"r²SCAN+rVV10": 1.86, "HSE06-D3(BJ)": 1.91, "rev-vdW-DF2": 1.61, "RPBE": 1.54, "ωB97M-V on a cluster": 2.16}, "agreement": "The slab's 3 methods with dispersion span 0.30 eV, or 16% of r²SCAN+rVV10's value.", "zero_point_term_to_add_eV": {"r²SCAN+rVV10": -0.09}}, {"quantity": "adsorption energy", "definition": "The energy of the adsorbed complex less that of the reactants apart. It's negative where the gas binds, before it reacts. Only places near the reacting sites were searched.", "eV": {"r²SCAN+rVV10": -0.42, "HSE06-D3(BJ)": -0.44, "rev-vdW-DF2": -0.4, "RPBE": 0.03, "ωB97M-V on a cluster": -0.41}, "agreement": "The slab's 3 methods with dispersion agree on the sign, and span 0.04 eV, or 10% of r²SCAN+rVV10's value.", "zero_point_term_to_add_eV": {"r²SCAN+rVV10": 0.05}}, {"quantity": "reaction energy", "definition": "The energy of the path's end less that of the reactants apart. It's negative where the step releases energy. The product is the minimum in which this path ends, and may not be the lowest.", "eV": {"r²SCAN+rVV10": -0.81, "HSE06-D3(BJ)": -0.76, "rev-vdW-DF2": -0.71, "RPBE": -0.18, "ωB97M-V on a cluster": -0.81}, "agreement": "The slab's 3 methods with dispersion agree on the sign, and span 0.10 eV, or 12% of r²SCAN+rVV10's value. RPBE, without dispersion, has the same sign as r²SCAN+rVV10.", "zero_point_term_to_add_eV": {"r²SCAN+rVV10": 0.05}}], "rate_constants": {"about": "log₁₀ of rates in s⁻¹ over one saddle at one site, by harmonic transition-state theory. Each takes its method's energies, and r²SCAN+rVV10's quantum vibrations of the atoms that the zero-point terms cover, with those under 50 cm⁻¹ raised to that. The spread is that of the methods with dispersion. It isn't the whole error, since tunnelling, other paths, anharmonic motion and the other atoms' entropy are left out. None is given where a barrier is too low for the theory, or from a molecule that the method binds by under 3kT. They haven't been checked against measurements, and aren't rates of growth or etching.", "tables": [{"of": "From the gas over the saddle. It's for a free site and an ideal gas at 1 Torr, and holds while adsorbed molecules mostly desorb again. None is given where they would mostly fill the site.", "rates": [{"celsius": 25, "log10_per_second": {"r²SCAN+rVV10": -13.7, "HSE06-D3(BJ)": -15.6, "rev-vdW-DF2": -11.4, "RPBE": -19.0, "ωB97M-V on a cluster": -18.9}, "spread_in_decades": 7.5}, {"celsius": 250, "log10_per_second": {"r²SCAN+rVV10": -6.4, "HSE06-D3(BJ)": -7.4, "rev-vdW-DF2": -5.0, "RPBE": -9.3, "ωB97M-V on a cluster": -9.3}, "spread_in_decades": 4.3}, {"celsius": 600, "log10_per_second": {"r²SCAN+rVV10": -2.3, "HSE06-D3(BJ)": -2.9, "rev-vdW-DF2": -1.5, "RPBE": -4.1, "ωB97M-V on a cluster": -4.0}, "spread_in_decades": 2.5}]}, {"of": "From the adsorbed complex over the saddle. The molecule can desorb instead, so this doesn't rank gases by how readily they react.", "rates": [{"celsius": 25, "log10_per_second": {"r²SCAN+rVV10": -10.7, "HSE06-D3(BJ)": -12.9, "rev-vdW-DF2": -8.0, "RPBE": null, "ωB97M-V on a cluster": -15.7}, "spread_in_decades": 7.7}, {"celsius": 250, "log10_per_second": {"r²SCAN+rVV10": -0.6, "HSE06-D3(BJ)": -1.8, "rev-vdW-DF2": 1.0, "RPBE": null, "ωB97M-V on a cluster": -3.5}, "spread_in_decades": 4.5}, {"celsius": 600, "log10_per_second": {"r²SCAN+rVV10": 4.8, "HSE06-D3(BJ)": 4.1, "rev-vdW-DF2": 5.7, "RPBE": null, "ωB97M-V on a cluster": 3.1}, "spread_in_decades": 2.6}]}, {"of": "Backwards from the path's end over the saddle.", "rates": [{"celsius": 25, "log10_per_second": {"r²SCAN+rVV10": -17.1, "HSE06-D3(BJ)": -18.0, "rev-vdW-DF2": -13.0, "RPBE": -11.7, "ωB97M-V on a cluster": -22.2}, "spread_in_decades": 9.2}, {"celsius": 250, "log10_per_second": {"r²SCAN+rVV10": -4.0, "HSE06-D3(BJ)": -4.6, "rev-vdW-DF2": -1.7, "RPBE": -0.9, "ωB97M-V on a cluster": -7.0}, "spread_in_decades": 5.3}, {"celsius": 600, "log10_per_second": {"r²SCAN+rVV10": 2.9, "HSE06-D3(BJ)": 2.6, "rev-vdW-DF2": 4.4, "RPBE": 4.8, "ωB97M-V on a cluster": 1.2}, "spread_in_decades": 3.2}]}]}, "notes": ["A separate search over sites and conformers found no product of this equation alone that lies more than 0.05 eV below this path's."], "states": {"about": "All of these are r²SCAN+rVV10's, unless a key names another method. An atom's number is its place in the cell, and a bonded neighbour is any atom within about 1.3 times the sum of the covalent radii, which at a saddle can be a mere contact. Energies count from the surface before the step, with any arriving gas far away. An imaginary wavenumber is from DFT's curvature along a direction that the optimiser's model gave, so its size is roughly a lower limit. Stiff vibrations are the harmonic ones above 1300 cm⁻¹, of the atoms around the reacting bonds alone. A slab's gap and edges are those of the whole thin slab at its k-points, surface states and underside included, so they aren't the material's own. Those points omit Γ, so they can overstate even the slab's gap, and serve only to compare states. Where a molecule has no bound empty level, its LUMO is a state of its box. The dipole is the whole cell's, and is positive where its positive end is on top. Bader's charges are left out where their basins were doubtful, and on a slab with covalent bonds between like atoms, where their signs can mislead. Hirshfeld's are on another scale, and are usually several times smaller. ", "in_order": [{"state": "the surface before the step", "is": "a minimum", "lengths_Å": {"Ge49–Ge52": 2.51}, "stiff_vibrations_per_cm": [2064], "bonded_neighbours_Å": {"Ge49": "F80 1.77, Ge42 2.45, Ge41 2.45, Ge52 2.51", "Ge52": "H75 1.54, Ge44 2.44, Ge45 2.44, Ge49 2.51"}, "hirshfeld_charges_e": {"Ge49": 0.18, "Ge52": 0.06}, "gap_eV": {"r²SCAN+rVV10": 1.39, "HSE06-D3(BJ)": 1.75}, "band_edges_from_the_vacuum_eV": {"r²SCAN+rVV10": {"highest_filled": -5.22, "lowest_empty": -3.83}, "HSE06-D3(BJ)": {"highest_filled": -5.4, "lowest_empty": -3.65}}, "dipole_e_Å": -0.24}, {"state": "the arriving gas", "is": "a molecule of HCl", "lengths_Å": {"Cl81–H82": 1.28}, "stiff_vibrations_per_cm": [2979], "bonded_neighbours_Å": {"Cl81": "H82 1.28", "H82": "Cl81 1.28"}, "hirshfeld_charges_e": {"Cl81": -0.11, "H82": 0.11}, "homo_lumo_gap_eV": {"r²SCAN+rVV10": 7.79, "HSE06-D3(BJ)": 8.3}}, {"state": "the adsorbed complex", "is": "a minimum off the path, the lowest that was found with the gas whole, which may lie at another site", "energy_eV": -0.42, "lengths_Å": {"Cl81–H82": 1.31, "H82–F80": 1.7, "Cl81–F80": 3.0}, "stiff_vibrations_per_cm": [2066, 2574], "bonded_neighbours_Å": {"F80": "Ge49 1.81", "Cl81": "H82 1.31", "H82": "Cl81 1.31"}, "hirshfeld_charges_e": {"F80": -0.22, "Cl81": -0.09, "H82": 0.07}, "gap_eV": {"r²SCAN+rVV10": 1.39, "HSE06-D3(BJ)": 1.75}, "dipole_e_Å": -0.28}, {"state": "the path's start", "is": "a minimum", "energy_eV": -0.36, "lengths_Å": {"Ge49–Cl81": 3.93, "Ge52–H82": 3.6, "Cl81–H82": 1.3, "Ge49–Ge52": 2.51}}, {"state": "the saddle", "is": "a saddle", "energy_eV": 1.05, "lengths_Å": {"Ge49–Cl81": 2.73, "Ge52–H82": 2.1, "Cl81–H82": 1.39, "Ge49–Ge52": 3.13}, "angles_deg": {"H82–Cl81–Ge49": 64, "Ge52–Ge49–Cl81": 73, "Cl81–H82–Ge52": 173, "Ge49–Ge52–H82": 51}, "imaginary_wavenumber_per_cm": 231, "stiff_vibrations_per_cm": [1553, 1967], "bonded_neighbours_Å": {"Ge49": "F80 1.80, Ge41 2.44, Ge42 2.44, Cl81 2.73", "Ge52": "H75 1.56, Ge45 2.45, Ge44 2.45", "Cl81": "H82 1.39, Ge49 2.73", "H82": "Cl81 1.39"}, "hirshfeld_charges_e": {"Ge49": 0.24, "Ge52": 0.0, "Cl81": -0.04, "H82": 0.03}, "gap_eV": {"r²SCAN+rVV10": 1.07, "HSE06-D3(BJ)": 1.45}, "dipole_e_Å": -0.19}, {"state": "the path's end", "is": "a minimum", "energy_eV": -0.81, "lengths_Å": {"Ge49–Cl81": 2.17, "Ge52–H82": 1.53, "Cl81–H82": 2.73, "Ge49–Ge52": 4.31}, "stiff_vibrations_per_cm": [2064, 2139], "bonded_neighbours_Å": {"Ge49": "F80 1.78, Cl81 2.17, Ge41 2.44, Ge42 2.45", "Ge52": "H82 1.53, H75 1.54, Ge45 2.43, Ge44 2.43", "Cl81": "Ge49 2.17", "H82": "Ge52 1.53"}, "hirshfeld_charges_e": {"Ge49": 0.26, "Ge52": 0.1, "Cl81": -0.14, "H82": -0.06}, "gap_eV": {"r²SCAN+rVV10": 1.47, "HSE06-D3(BJ)": 1.83}, "dipole_e_Å": -0.24}]}, "structures": {"about": "Positions in Å of the reacting groups and the atoms that hold them, with the vacuum along +z. The minima and saddles are r²SCAN+rVV10's. The slab is periodic in its plane, so two bonded atoms may be printed a cell apart.", "the path's start": "Ge41 4.28 4.14 14.01; Ge42 7.17 7.03 14.03; Ge44 6.99 1.49 14.02; Ge45 9.83 4.33 14.04; Ge49 6.20 5.09 15.18; Ge52 7.98 3.32 15.29; H75 8.29 2.96 16.75; F80 5.74 5.52 16.87; Cl81 8.32 5.68 18.44; H82 7.13 5.64 17.91", "the saddle": "Ge41 4.23 4.07 13.96; Ge42 7.24 7.08 13.96; Ge44 7.03 1.51 14.06; Ge45 9.80 4.29 14.06; Ge49 5.78 5.54 15.16; Ge52 7.98 3.33 15.39; H75 8.69 2.62 16.59; F80 4.60 6.72 15.83; Cl81 6.22 5.11 17.81; H82 6.98 4.35 16.93", "the path's end": "Ge41 4.24 4.13 14.00; Ge42 7.18 7.07 14.01; Ge44 7.02 1.45 14.02; Ge45 9.87 4.29 14.02; Ge49 5.54 5.76 15.26; Ge52 8.59 2.72 15.37; H75 9.61 1.70 15.91; F80 4.31 7.00 15.59; Cl81 6.05 5.24 17.31; H82 7.93 3.39 16.57"}, "run_times": ["search for the step's paths with the learned potential PET-MAD and D3(BJ) (82 atoms): 2,052 s on 16 vCPUs (AMD EPYC).", "starts for a second search with the learned potential PET-MAD and D3(BJ) (82 atoms): 264 s on 8 vCPUs (AMD EPYC).", "searches for saddles and their ends with a learned potential, and not DFT (82 atoms): 54 s on one shared H100.", "single points on a second search's paths with the learned potential PET-MAD and D3(BJ) (82 atoms): 47 s on 4 vCPUs (AMD EPYC).", "search for the lowest product with the learned potential PET-MAD and D3(BJ) (82 atoms): 192 s on 16 vCPUs (AMD EPYC).", "first guesses at the step's saddles with the learned potential PET-MAD and D3(BJ) (82 atoms): 273 s on 16 vCPUs (AMD EPYC).", "relaxations with a learned potential, and not DFT (82 atoms): 44 s on one shared H100.", "checks of the proposed structures with the learned potential PET-MAD and D3(BJ) (82 atoms): 17 s on 8 vCPUs (AMD EPYC).", "single points of a molecule or a capped cluster in HSE06-D3(BJ), ωB97M-V, r²SCAN+rVV10, in a triple-zeta basis, in PySCF (23 atoms): 422 s on 16 vCPUs (AMD EPYC).", "single points of a molecule or a capped cluster in HSE06-D3(BJ), ωB97M-V, r²SCAN+rVV10, in a triple-zeta basis, in PySCF (2 atoms): 6 s on 8 vCPUs (AMD EPYC).", "single points of a molecule or a capped cluster in HSE06-D3(BJ), ωB97M-V, r²SCAN+rVV10, in a triple-zeta basis, in PySCF, 3 runs (25 atoms): 300 to 379 s each on 32 vCPUs (AMD EPYC, Intel Xeon)."]}